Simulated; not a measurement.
{"formula": "Sc3RuZn2", "space_group": "P4/mmm", "property": "surface energy and work function", "of": {"face": "(1 0 1)", "termination": "ScZn, with ScRu at 1.05 Å beneath it as cut"}, "method": {"name": "r²SCAN on a slab", "program": "dft", "known_error": "In our r²SCAN tests, work functions were 0.2 eV too low on average and up to 0.7 (37 faces of 16 crystals), and five elements' mean surface energies within 21% of measurement; compounds' are untested."}, "notes": ["The surface stress is rough: in our test on one face of a metal, it went from 0.8 to 1.9 N/m with the mesh and the thickness.", "The cut breaks 23.3 Sc–Zn (2.89 Å), 11.7 Sc–Ru (2.77 Å), 11.7 Sc–Sc (3.02 to 3.28 Å) and 5.8 Zn–Zn (3.28 Å) bonds per nm², for the two new faces together.", "The slab is bare and stoichiometric. A learned potential (PET-OMat) chose its cut and starting positions, from which r²SCAN relaxed it. A reconstruction may have been missed, and no other thickness was tried."], "values": {"surface_energy_J_per_m2": 1.76, "work_function_eV": 3.28, "tensile_surface_stress_averaged_over_directions_N_per_m": 1.9, "outer_atoms_move_out_from_slab_middle_A": {"Zn": 0.12, "Sc": -0.03}}, "structure": {"cell": {"a": 3.282, "c": 9.913}, "sites": [["Sc", "1a", 0, 0, 0], ["Sc", "2g", 0, 0, 0.3475], ["Ru", "1d", 0.5, 0.5, 0.5], ["Zn", "2h", 0.5, 0.5, 0.173]], "relaxed_in": "r²SCAN", "starting_structure": "a calculated one from the Alexandria database", "slab": {"atoms": 30, "thickness_A": 15.6, "surface_cell": {"a": 3.28, "b": 10.44, "gamma": 90.0}}}, "ground_state": {"method": "r²SCAN", "program": "dft", "energy_above_hull_meV_per_atom": 0, "magnetic_order": "none"}, "run_times": {"this_property": ["The learned potential PET-OMat, first guess at the structure, which DFT may not use (6 atoms): 7 s on 4 vCPUs (AMD EPYC).", "The learned potential PET-OMat, screening and relaxations of candidate slabs, 3 runs (at most 112 atoms): from 36 s (1 face) to 3.6 min (14 faces) on 16 vCPUs, summing to 5.1 min.", "r²SCAN relaxation in a fixed cell, 4 runs (cell with vacuum): from 16 s (12 atoms, 121 k-points, 4 steps) to 2.2 min (60 atoms, 22 k-points, 6 steps) on 16 vCPUs, summing to 3.7 min.", "r²SCAN single point, 4 runs: from 25 s (6 atoms, 2,023 k-points) to 73 s (12 atoms, 289 k-points, cell with vacuum) on 4 vCPUs (Intel Xeon), summing to 3.2 min.", "r²SCAN single point, 4 runs: from 18 s (12 atoms, 1,020 k-points) to 97 s (60 atoms, 51 k-points, cell with vacuum) on 16 vCPUs (Intel Xeon), summing to 4.5 min.", "Together these used 3.8 vCPU-hours.", "These runs were for 4 cuts of its faces together."]}}